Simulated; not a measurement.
{"formula": "C24H14", "space_group": "P2_1/c", "property": "Bader charges", "method": {"name": "r²SCAN+rVV10, with Bader's analysis of the density", "program": "our DFT code", "known_error": "In our tests on over 100 crystals, our DFT code's and VASP's mean charges of an element differed by 0.01 e in the median, and by about 0.3 e at most, in perchlorates, where our DFT code's match a calculation with all the electrons."}, "notes": ["A Bader charge is not an oxidation state: in a salt it's usually smaller, and in an alloy it also counts how the atoms share the space.", "Our own script averages the atoms' charges, and gives any maximum of the density on a bond between two like atoms of a non-metal or metalloid to those atoms."], "caution": "The crystal's structure or ground state is in some doubt; see the notes after the results.", "values": {"mean_charges_e": {"C": -0.03, "H": 0.05}, "mean_basin_volumes_Å3": {"C": 10.6, "H": 6.4}}, "structure": {"cell": {"a": 11.504, "b": 5.394, "c": 11.157, "beta": 90.95}, "sites": [["C", "4e", 0.0238, 0.2536, 0.3931], ["C", "4e", 0.0318, 0.6026, 0.0275], ["C", "4e", 0.142, 0.2197, 0.3609], ["C", "4e", 0.1546, 0.6381, 0.9983], ["C", "4e", 0.1948, 0.1244, 0.7785], ["C", "4e", 0.2075, 0.0246, 0.4153], ["C", "4e", 0.2232, 0.6766, 0.5505], ["C", "4e", 0.3115, 0.1553, 0.7488], ["C", "4e", 0.3272, 0.5023, 0.8864], ["C", "4e", 0.3406, 0.6521, 0.5234], ["C", "4e", 0.3772, 0.3387, 0.8023], ["C", "4e", 0.3925, 0.6907, 0.943], ["H", "4e", 0.0216, 0.592, 0.6489], ["H", "4e", 0.1442, -0.0245, 0.7386], ["H", "4e", 0.187, 0.5474, 0.6142], ["H", "4e", 0.3493, 0.0308, 0.6837], ["H", "4e", 0.3908, 0.507, 0.5668], ["H", "4e", 0.4684, 0.1389, 0.2812], ["H", "4e", 0.484, 0.7085, 0.923]], "relaxed_in": "r²SCAN+rVV10", "starting_structure": "a measured one from the Crystallography Open Database"}, "ground_state": {"method": "r²SCAN+rVV10", "program": "our DFT code", "energy_above_hull_meV_per_atom": 149, "magnetic_order": "none"}, "notes_on_the_results": {"notes": ["The remaining notes are on the crystal's structure and ground state.", "Its volume ends 5% smaller than in the measured structure from which it began. The calculation leaves out thermal and zero-point expansion.", "In our tests on crystals of molecules, so narrow a gap in r²SCAN+rVV10 was typically 25 to 40% narrower than HSE06's, which may itself be too narrow."]}, "run_times": {"this_property": ["Our DFT code, r²SCAN+rVV10 single point with Bader charges (76 atoms, 72 k-points): 23 s on 16 vCPUs (AMD EPYC)."]}}